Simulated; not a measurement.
{"formula": "BaSr2LaIn4", "space_group": "R-3m", "property": "orbital make-up of the electronic states", "method": {"name": "r²SCAN, with Löwdin's projections of the states", "program": "our DFT code", "known_error": "In our tests on 61 crystals, our DFT code and VASP agreed within 0.05 eV on a centre and 1 point on a share nine times in ten, but another choice of orbitals often changes a share by 10 to 60% of itself, and typically moves a centre by 0.1 eV, or by 0.3 for an early metal's d and 0.7 for a metal's p."}, "notes": ["Our DFT code projects the states on free atoms' orbitals, made orthogonal by Löwdin's method, and our own script averages over energy, so counts and shares are approximate.", "A shell's centre is the mean energy of the middle 80% of its filled states, over all its element's atoms, and its marks are the means around their 10% and 90% points. Its count includes its share of the bonds, so a formally empty shell has one too.", "Energies are from the Fermi level, and states are counted down to −12 eV, or −17 for Ba 5p, La 5d, In 5s and In 5p. A shell may have gaps between its marks, so its centre is a mean and needn't be a level. Weight in a distant band can pull a mark far out, and the centre too.", "Densities of states are of both spins, and are converged to about 5%, except beside narrow peaks and in dips. Those at the Fermi level are averaged over about 0.1 eV, so beside a steep edge they take in its tail.", "The rest of the states lies in shells that aren't named, such as most elements' outer s, or in no orbital, as between the atoms. Most metals' empty p shells aren't projected on, so their neighbours' counts and shares take in part of that weight.", "The empty d shells of Ba and Sr are projected on for the shares, and not for the counts.", "The d shells of Ba, Sr and La are wide enough to take in part of the neighbours' states, so their weight in the filled states and at the Fermi level can be too high.", "The f shell of La is empty in the free atom, so its count is mixed in from other states, and its weight in the filled states and at the Fermi level depends much on the projection.", "These states are calculated without spin–orbit coupling, which would split Ba 5p and In 5p."], "values": {"filled_shells": {"Ba 5p": {"electrons_per_atom": 5.9, "centre_eV": -13.95, "lower_mark_eV": -14.2, "upper_mark_eV": -13.8}, "La 5d": {"electrons_per_atom": 2.2, "centre_eV": -1.9, "lower_mark_eV": -5.2, "upper_mark_eV": -0.3}, "La 4f": {"electrons_per_atom": 0.1, "centre_eV": -0.78, "lower_mark_eV": -2.9, "upper_mark_eV": -0.1}, "In 5s": {"electrons_per_atom": 1.5, "centre_eV": -5.21, "lower_mark_eV": -6.1, "upper_mark_eV": -3.4}, "In 5p": {"electrons_per_atom": 2.5, "centre_eV": -1.27, "lower_mark_eV": -3.5, "upper_mark_eV": -0.3}}, "states_at_the_fermi_level_per_eV_per_atom": 0.68, "mean_states_per_eV_per_atom_in_ranges_from_the_fermi_level": {"−1.5 to 0 eV": 0.73, "−0.3 to 0 eV": 0.58, "0 to 0.3 eV": 0.64, "0 to 1.5 eV": 0.89}, "shares_at_the_fermi_level_percent": {"In 5p": 46, "Sr 4d": 21, "La 5d": 15, "Ba 5d": 7, "La 4f": 3, "In 5s": 3, "the rest": 4}, "states_at_the_fermi_level_per_eV_per_atom_of_its_element": {"Ba 5d": 0.4, "Sr 4d": 0.57, "La 5d": 0.84, "La 4f": 0.17, "In 5s": 0.039, "In 5p": 0.63}}, "structure": {"cell": {"a": 5.76, "c": 28.407}, "sites": [["Ba", "3a", 0, 0, 0], ["Sr", "6c", 0, 0, 0.2508], ["La", "3b", 0, 0, 0.5], ["In", "6c", 0, 0, 0.127], ["In", "6c", 0, 0, 0.3815]], "relaxed_in": "r²SCAN", "starting_structure": "a calculated one from the Alexandria database"}, "ground_state": {"method": "r²SCAN", "program": "our DFT code", "energy_above_hull_meV_per_atom": 44, "magnetic_order": "none"}, "notes_on_the_results": {"notes": ["Within 1.5 eV of the Fermi level the density of states, per eV and atom and averaged over about 0.1 eV, is highest (2.13) at the upper end of that range. Within 1.5 eV of the Fermi level it is lowest (0.46) at −0.30 eV."]}, "run_times": {"this_property": ["Our DFT code, r²SCAN single point with density of states, 2 runs (8 atoms, 7×7×7 k-mesh, 14×14×14 k-mesh for the density of states): 34 to 37 s each on 16 vCPUs (AMD EPYC).", "Of these, the runs added for the analysis of the shells (methods run: r²SCAN) used 9.9 vCPU-minutes.", "Of these, the runs added for the analysis of the Fermi level (methods run: r²SCAN) used 9.1 vCPU-minutes.", "A calculation may also rest on runs that weren't added for it."]}}